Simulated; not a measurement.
{"material": "amorphous Nb₀.₈Hf₀.₂O₁.₇₅N₀.₄₄ on GaN", "family": "amorphous insulators on GaN and silicon carbide", "design": {"channel": "GaN", "host": "Nb", "guest": "Hf", "share": 0.2, "nitrogen": 0.2}, "what": "one periodic stack of amorphous Nb₀.₈Hf₀.₂O₁.₇₅N₀.₄₄ and GaN(0001), with two interfaces", "formula": "Ga120Hf7Nb27H18N137O65", "method": "Quenched from the melt with the learned potential PET-MAD, and partly relaxed in r²SCAN with the channel's inner planes held. The barriers use this stack's line-up, HSE06 edges for the channel, and dielectric-dependent PBE0 edges for the vibrating glass. The channel is two mirrored halves, whose backs are capped with hydrogen and face each other across a gap.", "check_against_measurements": {"summary": "Barriers for holes were compared with 18 photoemission values from three groups, mostly of simple oxides on GaN. A change of insulator within one group's values was 0.63 eV off, against 1.03 eV for predicting no change, but among the metal oxides alone it was hardly better than predicting no change. Barriers for electrons failed the same check (1.6 eV off, no better than no change), and oxynitrides, the interface's own dipole and the other properties are unchecked.", "properties": {"barrier for holes": {"bar": "missed, with an error in a change of 0.63 eV, where 0.5 was allowed and predicting no change gives 1.03", "least_change_taken_as_resolved": "0.65 eV"}}, "failed": {"barrier for electrons": "an error in a change of 1.63 eV, against a bar of 0.50 and 1.60 for predicting no change"}}, "known_limit": "Against 12 measured cases on GaN and SiC, ten of this method's conduction edges were within about 0.8 eV, as often high as low. MgO's was about 3 eV too low, and that of an oxide of Al and Ti 1.5 eV too high. So a change in the barrier for electrons between insulators was no better than predicting none.", "caveats": ["By our own rule, a cell is partly crystallised if its cations' strongest Bragg peak is over half a perfect crystal's. Glassy ones have 0.15 to 0.4 of it, and some lie between.", "The hybrid's gaps of these glasses can miss those of real films by about 2 eV either way. Silica's is 9.9 eV against a measured 8.9 (Afanas'ev and Stesmans, 2000), and MgO's barriers on GaN are 2.3 eV for holes and 0.1 for electrons, against a measured 1.2 and 2.8 (Supardan and colleagues, 2019)."], "quench_ps": 13.8, "partly_crystallised": false, "strongest_bragg_peak_of_the_cations": 0.391, "barriers_ev": {"electrons": 0.502, "holes": 0.136}, "r2scan_gap_at_one_k_point_ev": 2.073, "largest_force_left_ev_angstrom": 0.164, "structure_from_learned_potential": {"lattice_angstrom": [[9.567, 5.524, 0.0], [-9.567, 5.524, 0.0], [0.0, 0.0, 48.066]], "sites_fractional": [["Ga", 0.9991, 0.4996, 0.5842], ["Ga", 0.1647, 0.8349, 0.5847], ["Ga", 0.9977, 0.0006, 0.5828], ["Ga", 0.1648, 0.3346, 0.5824], ["Ga", 0.3309, 0.6674, 0.5823], ["Ga", 0.3313, 0.1659, 0.5826], ["Ga", 0.4998, 0.5014, 0.5809], ["Ga", 0.6607, 0.8343, 0.5841], ["Ga", 0.4995, 0.0024, 0.5853], ["Ga", 0.6648, 0.3334, 0.5846], ["Ga", 0.8343, 0.6682, 0.5839], ["Ga", 0.8308, 0.168, 0.5843], ["N", 0.1642, 0.6684, 0.5704], ["N", 0.3321, 0.999, 0.5703], ["N", 0.1648, 0.167, 0.5704], ["N", 0.3319, 0.5014, 0.5691], ["N", 0.4962, 0.8353, 0.5702], ["N", 0.4993, 0.3331, 0.5705], ["N", 0.6683, 0.6706, 0.5709], ["N", 0.8299, 0.0004, 0.5712], ["N", 0.6647, 0.1672, 0.5706], ["N", 0.8314, 0.5002, 0.5713], ["N", 0.9995, 0.8347, 0.5701], ["N", 0.9969, 0.3326, 0.57], ["Ga", 0.1662, 0.6671, 0.5298], ["Ga", 0.3334, 0.999, 0.5299], ["Ga", 0.1665, 0.1667, 0.5295], ["Ga", 0.3328, 0.5003, 0.529], ["Ga", 0.4995, 0.8341, 0.5297], ["Ga", 0.5004, 0.3327, 0.5295], ["Ga", 0.6678, 0.6681, 0.5298], ["Ga", 0.8327, 0.0003, 0.53], ["Ga", 0.6662, 0.1664, 0.5301], ["Ga", 0.8332, 0.4998, 0.5302], ["Ga", 0.0005, 0.8334, 0.5297], ["Ga", 0.9992, 0.3333, 0.5296], ["N", 0.0, 0.5, 0.5164], ["N", 0.1667, 0.8333, 0.5164], ["N", 0.0, 0.0, 0.5164], ["N", 0.1667, 0.3333, 0.5164], ["N", 0.3333, 0.6667, 0.5164], ["N", 0.3333, 0.1667, 0.5164], ["N", 0.5, 0.5, 0.5164], ["N", 0.6667, 0.8333, 0.5164], ["N", 0.5, 0.0, 0.5164], ["N", 0.6667, 0.3333, 0.5164], ["N", 0.8333, 0.6667, 0.5164], ["N", 0.8333, 0.1667, 0.5164], ["Ga", 0.0, 0.5, 0.4757], ["Ga", 0.1667, 0.8333, 0.4757], ["Ga", 0.0, 0.0, 0.4757], ["Ga", 0.1667, 0.3333, 0.4757], ["Ga", 0.3333, 0.6667, 0.4757], ["Ga", 0.3333, 0.1667, 0.4757], ["Ga", 0.5, 0.5, 0.4757], ["Ga", 0.6667, 0.8333, 0.4757], ["Ga", 0.5, 0.0, 0.4757], ["Ga", 0.6667, 0.3333, 0.4757], ["Ga", 0.8333, 0.6667, 0.4757], ["Ga", 0.8333, 0.1667, 0.4757], ["N", 0.1667, 0.6667, 0.4623], ["N", 0.3333, 1.0, 0.4623], ["N", 0.1667, 0.1667, 0.4623], ["N", 0.3333, 0.5, 0.4623], ["N", 0.5, 0.8333, 0.4623], ["N", 0.5, 0.3333, 0.4623], ["N", 0.6667, 0.6667, 0.4623], ["N", 0.8333, 1.0, 0.4623], ["N", 0.6667, 0.1667, 0.4623], ["N", 0.8333, 0.5, 0.4623], ["N", 0.0, 0.8333, 0.4623], ["N", 1.0, 0.3333, 0.4623], ["Ga", 0.1667, 0.6667, 0.4216], ["Ga", 0.3333, 1.0, 0.4216], ["Ga", 0.1667, 0.1667, 0.4216], ["Ga", 0.3333, 0.5, 0.4216], ["Ga", 0.5, 0.8333, 0.4216], ["Ga", 0.5, 0.3333, 0.4216], ["Ga", 0.6667, 0.6667, 0.4216], ["Ga", 0.8333, 1.0, 0.4216], ["Ga", 0.6667, 0.1667, 0.4216], ["Ga", 0.8333, 0.5, 0.4216], ["Ga", 0.0, 0.8333, 0.4216], ["Ga", 1.0, 0.3333, 0.4216], ["N", 0.0, 0.5, 0.4083], ["N", 0.1667, 0.8333, 0.4083], ["N", 0.0, 0.0, 0.4083], ["N", 0.1667, 0.3333, 0.4083], ["N", 0.3333, 0.6667, 0.4083], ["N", 0.3333, 0.1667, 0.4083], ["N", 0.5, 0.5, 0.4083], ["N", 0.6667, 0.8333, 0.4083], ["N", 0.5, 0.0, 0.4083], ["N", 0.6667, 0.3333, 0.4083], ["N", 0.8333, 0.6667, 0.4083], ["N", 0.8333, 0.1667, 0.4083], ["Ga", 0.0, 0.5, 0.3676], ["Ga", 0.1667, 0.8333, 0.3676], ["Ga", 0.0, 0.0, 0.3676], ["Ga", 0.1667, 0.3333, 0.3676], ["Ga", 0.3333, 0.6667, 0.3676], ["Ga", 0.3333, 0.1667, 0.3676], ["Ga", 0.5, 0.5, 0.3676], ["Ga", 0.6667, 0.8333, 0.3676], ["Ga", 0.5, 0.0, 0.3676], ["Ga", 0.6667, 0.3333, 0.3676], ["Ga", 0.8333, 0.6667, 0.3676], ["Ga", 0.8333, 0.1667, 0.3676], ["N", 0.1667, 0.6667, 0.3543], ["N", 0.3333, 1.0, 0.3543], ["N", 0.1667, 0.1667, 0.3543], ["N", 0.3333, 0.5, 0.3543], ["N", 0.5, 0.8333, 0.3543], ["N", 0.5, 0.3333, 0.3543], ["N", 0.6667, 0.6667, 0.3543], ["N", 0.8333, 1.0, 0.3543], ["N", 0.6667, 0.1667, 0.3543], ["N", 0.8333, 0.5, 0.3543], ["N", 0.0, 0.8333, 0.3543], ["N", 1.0, 0.3333, 0.3543], ["H", 0.3333, 1.0, 0.3331], ["H", 0.1667, 0.1667, 0.3331], ["H", 0.3333, 0.5, 0.3331], ["H", 0.5, 0.8333, 0.3331], ["H", 0.6667, 0.6667, 0.3331], ["H", 0.6667, 0.1667, 0.3331], ["H", 0.8333, 0.5, 0.3331], ["H", 0.0, 0.8333, 0.3331], ["H", 1.0, 0.3333, 0.3331], ["Ga", 0.0017, 0.5065, 0.0002], ["Ga", 0.169, 0.8366, 0.0005], ["Ga", 0.9964, 0.9995, 0.9993], ["Ga", 0.1695, 0.3375, 0.0009], ["Ga", 0.3354, 0.669, 0.0003], ["Ga", 0.3314, 0.1658, 0.0007], ["Ga", 0.5024, 0.5012, 0.0015], ["Ga", 0.6654, 0.8365, 0.0019], ["Ga", 0.4989, 0.0012, 1.0], ["Ga", 0.6699, 0.336, 0.9986], ["Ga", 0.8339, 0.6687, 0.0013], ["Ga", 0.8381, 0.1748, 0.0001], ["N", 0.1693, 0.67, 0.0135], ["N", 0.3333, 0.0024, 0.0136], ["N", 0.1636, 0.166, 0.013], ["N", 0.3371, 0.5043, 0.0137], ["N", 0.4991, 0.8359, 0.0139], ["N", 0.5011, 0.3318, 0.0132], ["N", 0.6671, 0.6686, 0.014], ["N", 0.8336, 0.006, 0.0134], ["N", 0.6667, 0.1683, 0.0123], ["N", 0.8329, 0.5016, 0.0138], ["N", 0.0016, 0.8358, 0.0134], ["N", 0.0055, 0.3411, 0.0136], ["Ga", 0.1669, 0.6669, 0.054], ["Ga", 0.3334, 0.0002, 0.0542], ["Ga", 0.166, 0.1661, 0.0538], ["Ga", 0.334, 0.5009, 0.0542], ["Ga", 0.4996, 0.8337, 0.0543], ["Ga", 0.5007, 0.3328, 0.0539], ["Ga", 0.6668, 0.6667, 0.0545], ["Ga", 0.8339, 0.0014, 0.054], ["Ga", 0.6666, 0.167, 0.0535], ["Ga", 0.8331, 0.4998, 0.0541], ["Ga", 0.0005, 0.8339, 0.054], ["Ga", 0.0009, 0.3346, 0.0541], ["N", 0.0, 0.5, 0.0673], ["N", 0.1667, 0.8333, 0.0673], ["N", 0.0, 0.0, 0.0673], ["N", 0.1667, 0.3333, 0.0673], ["N", 0.3333, 0.6667, 0.0673], ["N", 0.3333, 0.1667, 0.0673], ["N", 0.5, 0.5, 0.0673], ["N", 0.6667, 0.8333, 0.0673], ["N", 0.5, 0.0, 0.0673], ["N", 0.6667, 0.3333, 0.0673], ["N", 0.8333, 0.6667, 0.0673], ["N", 0.8333, 0.1667, 0.0673], ["Ga", 0.0, 0.5, 0.1081], ["Ga", 0.1667, 0.8333, 0.1081], ["Ga", 0.0, 0.0, 0.1081], ["Ga", 0.1667, 0.3333, 0.1081], ["Ga", 0.3333, 0.6667, 0.1081], ["Ga", 0.3333, 0.1667, 0.1081], ["Ga", 0.5, 0.5, 0.1081], ["Ga", 0.6667, 0.8333, 0.1081], ["Ga", 0.5, 0.0, 0.1081], ["Ga", 0.6667, 0.3333, 0.1081], ["Ga", 0.8333, 0.6667, 0.1081], ["Ga", 0.8333, 0.1667, 0.1081], ["N", 0.1667, 0.6667, 0.1214], ["N", 0.3333, 1.0, 0.1214], ["N", 0.1667, 0.1667, 0.1214], ["N", 0.3333, 0.5, 0.1214], ["N", 0.5, 0.8333, 0.1214], ["N", 0.5, 0.3333, 0.1214], ["N", 0.6667, 0.6667, 0.1214], ["N", 0.8333, 1.0, 0.1214], ["N", 0.6667, 0.1667, 0.1214], ["N", 0.8333, 0.5, 0.1214], ["N", 0.0, 0.8333, 0.1214], ["N", 1.0, 0.3333, 0.1214], ["Ga", 0.1667, 0.6667, 0.1621], ["Ga", 0.3333, 1.0, 0.1621], ["Ga", 0.1667, 0.1667, 0.1621], ["Ga", 0.3333, 0.5, 0.1621], ["Ga", 0.5, 0.8333, 0.1621], ["Ga", 0.5, 0.3333, 0.1621], ["Ga", 0.6667, 0.6667, 0.1621], ["Ga", 0.8333, 1.0, 0.1621], ["Ga", 0.6667, 0.1667, 0.1621], ["Ga", 0.8333, 0.5, 0.1621], ["Ga", 0.0, 0.8333, 0.1621], ["Ga", 1.0, 0.3333, 0.1621], ["N", 0.0, 0.5, 0.1754], ["N", 0.1667, 0.8333, 0.1754], ["N", 0.0, 0.0, 0.1754], ["N", 0.1667, 0.3333, 0.1754], ["N", 0.3333, 0.6667, 0.1754], ["N", 0.3333, 0.1667, 0.1754], ["N", 0.5, 0.5, 0.1754], ["N", 0.6667, 0.8333, 0.1754], ["N", 0.5, 0.0, 0.1754], ["N", 0.6667, 0.3333, 0.1754], ["N", 0.8333, 0.6667, 0.1754], ["N", 0.8333, 0.1667, 0.1754], ["Ga", 0.0, 0.5, 0.2161], ["Ga", 0.1667, 0.8333, 0.2161], ["Ga", 0.0, 0.0, 0.2161], ["Ga", 0.1667, 0.3333, 0.2161], ["Ga", 0.3333, 0.6667, 0.2161], ["Ga", 0.3333, 0.1667, 0.2161], ["Ga", 0.5, 0.5, 0.2161], ["Ga", 0.6667, 0.8333, 0.2161], ["Ga", 0.5, 0.0, 0.2161], ["Ga", 0.6667, 0.3333, 0.2161], ["Ga", 0.8333, 0.6667, 0.2161], ["Ga", 0.8333, 0.1667, 0.2161], ["N", 0.1667, 0.6667, 0.2294], ["N", 0.3333, 1.0, 0.2294], ["N", 0.1667, 0.1667, 0.2294], ["N", 0.3333, 0.5, 0.2294], ["N", 0.5, 0.8333, 0.2294], ["N", 0.5, 0.3333, 0.2294], ["N", 0.6667, 0.6667, 0.2294], ["N", 0.8333, 1.0, 0.2294], ["N", 0.6667, 0.1667, 0.2294], ["N", 0.8333, 0.5, 0.2294], ["N", 0.0, 0.8333, 0.2294], ["N", 1.0, 0.3333, 0.2294], ["H", 0.3333, 1.0, 0.2507], ["H", 0.1667, 0.1667, 0.2507], ["H", 0.3333, 0.5, 0.2507], ["H", 0.5, 0.8333, 0.2507], ["H", 0.6667, 0.6667, 0.2507], ["H", 0.6667, 0.1667, 0.2507], ["H", 0.8333, 0.5, 0.2507], ["H", 0.0, 0.8333, 0.2507], ["H", 1.0, 0.3333, 0.2507], ["Nb", 0.7991, 0.8456, 0.94], ["O", 0.9569, 0.8246, 0.9129], ["O", 0.9921, 0.533, 0.9622], ["O", 0.8596, 0.6925, 0.6225], ["Nb", 0.6579, 0.0894, 0.827], ["Nb", 0.4099, 0.3, 0.6963], ["N", 0.8828, 0.4988, 0.7308], ["O", 0.955, 0.9694, 0.9619], ["Nb", 0.7551, 0.8261, 0.7053], ["N", 0.1707, 0.3478, 0.622], ["O", 0.4632, 0.9776, 0.9622], ["N", 0.3565, 0.6665, 0.7786], ["O", 0.3447, 0.8341, 0.6624], ["O", 0.3444, 0.3665, 0.6683], ["Hf", 0.4608, 0.7961, 0.8679], ["O", 0.1913, 0.7777, 0.764], ["O", 0.6032, 0.4462, 0.6923], ["O", 0.0467, 0.324, 0.7209], ["O", 0.3281, 0.138, 0.6209], ["Nb", 0.3452, 0.8251, 0.9403], ["O", 0.8354, 0.5135, 0.9192], ["O", 0.8312, 0.6767, 0.9623], ["N", 0.0092, 0.1644, 0.6721], ["N", 0.5095, 0.9571, 0.7511], ["O", 0.733, 0.5157, 0.8378], ["N", 0.6696, 0.8343, 0.7769], ["N", 0.5104, 0.8871, 0.8253], ["Hf", 0.162, 0.6618, 0.6452], ["O", 0.6824, 0.8813, 0.6755], ["Hf", 0.9299, 0.6391, 0.8278], ["Nb", 0.1188, 0.5743, 0.8822], ["O", 0.6583, 0.4764, 0.7651], ["O", 0.6789, 0.6567, 0.9213], ["O", 0.8003, 0.2145, 0.9088], ["N", 0.8643, 0.335, 0.6709], ["N", 0.8851, 0.7297, 0.7898], ["Nb", 0.7002, 0.0146, 0.7566], ["O", 0.8378, 0.2092, 0.8477], ["O", 0.4488, 0.6374, 0.8441], ["O", 0.5047, 0.4715, 0.963], ["O", 0.0204, 0.5056, 0.6221], ["O", 0.1616, 0.7128, 0.9144], ["O", 0.6616, 0.8301, 0.9638], ["Nb", 0.0062, 0.2964, 0.6478], ["Hf", 0.004, 0.7004, 0.938], ["O", 0.4062, 0.4437, 0.722], ["O", 0.0405, 0.4404, 0.9144], ["Hf", 0.9853, 0.6582, 0.763], ["O", 0.7277, 0.1433, 0.7271], ["O", 0.7162, 0.7413, 0.8619], ["O", 0.4412, 0.4052, 0.8586], ["O", 0.6041, 0.0557, 0.6746], ["O", 0.9994, 0.5719, 0.7979], ["O", 0.1532, 0.4321, 0.8638], ["Nb", 0.3411, 0.0122, 0.6437], ["O", 0.7864, 0.9388, 0.9095], ["Nb", 0.3359, 0.3203, 0.9428], ["Nb", 0.6618, 0.4924, 0.9349], ["Nb", 0.9825, 0.8456, 0.6431], ["N", 0.5789, 0.5971, 0.8044], ["Nb", 0.708, 0.2173, 0.6467], ["O", 0.5668, 0.1758, 0.8296], ["O", 0.1564, 0.9582, 0.6703], ["O", 0.2155, 0.1736, 0.7128], ["O", 0.2151, 0.3538, 0.9635], ["O", 0.4424, 0.6547, 0.6675], ["O", 0.3254, 0.6549, 0.6219], ["O", 0.4232, 0.1447, 0.6773], ["N", 0.9631, 0.0539, 0.8703], ["Nb", 0.904, 0.8685, 0.8763], ["Nb", 0.5972, 0.5663, 0.8423], ["O", 0.5047, 0.3636, 0.9169], ["Nb", 0.3949, 0.5939, 0.7064], ["Hf", 0.0074, 0.4687, 0.701], ["Nb", 0.5353, 0.8666, 0.6516], ["O", 0.9966, 0.8168, 0.8507], ["O", 0.6638, 0.3239, 0.6234], ["Nb", 0.3382, 0.4881, 0.6392], ["O", 0.3173, 0.1683, 0.9614], ["N", 0.858, 0.9889, 0.7265], ["Nb", 0.7136, 0.682, 0.7737], ["O", 0.9728, 0.5563, 0.863], ["O", 0.5379, 0.2545, 0.7265], ["O", 0.742, 0.1195, 0.7892], ["N", 0.1585, 0.838, 0.6254], ["O", 0.3817, 0.6036, 0.8958], ["N", 0.5031, 0.0129, 0.6256], ["N", 0.5412, 0.7484, 0.7207], ["Nb", 0.8281, 0.1115, 0.88], ["O", 0.8713, 0.2371, 0.9635], ["O", 0.7345, 0.6674, 0.7306], ["Nb", 0.8773, 0.3592, 0.9365], ["Nb", 0.3411, 0.7691, 0.7499], ["O", 0.1724, 0.8306, 0.9615], ["Nb", 0.5038, 0.7381, 0.8037], ["Nb", 0.035, 0.1585, 0.7098], ["O", 0.2436, 0.3021, 0.9074], ["Nb", 0.6937, 0.4596, 0.7286], ["O", 0.9888, 0.9847, 0.6219], ["O", 0.3215, 0.912, 0.7149], ["O", 0.2406, 0.6147, 0.7208], ["O", 0.4459, 0.862, 0.9082], ["O", 0.6992, 0.3611, 0.9601], ["O", 0.3397, 0.6842, 0.9614], ["Hf", 0.5313, 0.0783, 0.7134], ["O", 0.4844, 0.5052, 0.6192], ["O", 0.6229, 0.8393, 0.6216], ["N", 0.8322, 0.1857, 0.6245], ["O", 0.2608, 0.7299, 0.8632], ["Nb", 0.3103, 0.4365, 0.8787], ["N", 0.064, 0.6659, 0.6826], ["O", 0.6457, 0.9882, 0.8682], ["Nb", 0.1372, 0.8414, 0.7013], ["O", 0.8834, 0.8134, 0.6787], ["O", 0.1551, 0.4819, 0.6677], ["O", 0.0252, 0.8123, 0.7311]]}, "structure_after_r2scan": {"lattice_angstrom": [[9.567, 5.524, 0.0], [-9.567, 5.524, 0.0], [0.0, 0.0, 48.066]], "sites_fractional": [["Ga", 0.9986, 0.4973, 0.584], ["Ga", 0.1637, 0.831, 0.5852], ["Ga", 0.9979, 0.9971, 0.5831], ["Ga", 0.1646, 0.3305, 0.5828], ["Ga", 0.3298, 0.6625, 0.5824], ["Ga", 0.3306, 0.1612, 0.5832], ["Ga", 0.499, 0.4972, 0.5813], ["Ga", 0.6604, 0.8312, 0.5842], ["Ga", 0.4992, 0.9991, 0.5854], ["Ga", 0.665, 0.3306, 0.5846], ["Ga", 0.8343, 0.6658, 0.5843], ["Ga", 0.8315, 0.1657, 0.5842], ["N", 0.1644, 0.6658, 0.5703], ["N", 0.3317, 0.9953, 0.5704], ["N", 0.1649, 0.1633, 0.5704], ["N", 0.3317, 0.4975, 0.5691], ["N", 0.4959, 0.8316, 0.5703], ["N", 0.4984, 0.3292, 0.5706], ["N", 0.6674, 0.6672, 0.5712], ["N", 0.8301, 0.9973, 0.5713], ["N", 0.6652, 0.1647, 0.5705], ["N", 0.8309, 0.4982, 0.5711], ["N", 0.9991, 0.8318, 0.5701], ["N", 0.9977, 0.3305, 0.57], ["Ga", 0.1663, 0.6671, 0.5299], ["Ga", 0.3332, 0.9985, 0.5301], ["Ga", 0.1667, 0.1663, 0.5297], ["Ga", 0.3327, 0.4999, 0.5291], ["Ga", 0.4993, 0.8338, 0.5299], ["Ga", 0.5, 0.3321, 0.5298], ["Ga", 0.6677, 0.6677, 0.53], ["Ga", 0.8328, 1.0, 0.5302], ["Ga", 0.6662, 0.1661, 0.5301], ["Ga", 0.8331, 0.4998, 0.5303], ["Ga", 0.0005, 0.8331, 0.5298], ["Ga", 0.9995, 0.3331, 0.5297], ["N", 0.0, 0.5, 0.5164], ["N", 0.1667, 0.8333, 0.5164], ["N", 0.0, 0.0, 0.5164], ["N", 0.1667, 0.3333, 0.5164], ["N", 0.3333, 0.6667, 0.5164], ["N", 0.3333, 0.1667, 0.5164], ["N", 0.5, 0.5, 0.5164], ["N", 0.6667, 0.8333, 0.5164], ["N", 0.5, 0.0, 0.5164], ["N", 0.6667, 0.3333, 0.5164], ["N", 0.8333, 0.6667, 0.5164], ["N", 0.8333, 0.1667, 0.5164], ["Ga", 0.0, 0.5, 0.4757], ["Ga", 0.1667, 0.8333, 0.4757], ["Ga", 0.0, 0.0, 0.4757], ["Ga", 0.1667, 0.3333, 0.4757], ["Ga", 0.3333, 0.6667, 0.4757], ["Ga", 0.3333, 0.1667, 0.4757], ["Ga", 0.5, 0.5, 0.4757], ["Ga", 0.6667, 0.8333, 0.4757], ["Ga", 0.5, 0.0, 0.4757], ["Ga", 0.6667, 0.3333, 0.4757], ["Ga", 0.8333, 0.6667, 0.4757], ["Ga", 0.8333, 0.1667, 0.4757], ["N", 0.1667, 0.6667, 0.4623], ["N", 0.3333, 1.0, 0.4623], ["N", 0.1667, 0.1667, 0.4623], ["N", 0.3333, 0.5, 0.4623], ["N", 0.5, 0.8333, 0.4623], ["N", 0.5, 0.3333, 0.4623], ["N", 0.6667, 0.6667, 0.4623], ["N", 0.8333, 1.0, 0.4623], ["N", 0.6667, 0.1667, 0.4623], ["N", 0.8333, 0.5, 0.4623], ["N", 0.0, 0.8333, 0.4623], ["N", 1.0, 0.3333, 0.4623], ["Ga", 0.1667, 0.6667, 0.4216], ["Ga", 0.3333, 1.0, 0.4216], ["Ga", 0.1667, 0.1667, 0.4216], ["Ga", 0.3333, 0.5, 0.4216], ["Ga", 0.5, 0.8333, 0.4216], ["Ga", 0.5, 0.3333, 0.4216], ["Ga", 0.6667, 0.6667, 0.4216], ["Ga", 0.8333, 1.0, 0.4216], ["Ga", 0.6667, 0.1667, 0.4216], ["Ga", 0.8333, 0.5, 0.4216], ["Ga", 0.0, 0.8333, 0.4216], ["Ga", 1.0, 0.3333, 0.4216], ["N", 0.0, 0.5, 0.4083], ["N", 0.1667, 0.8333, 0.4083], ["N", 0.0, 0.0, 0.4083], ["N", 0.1667, 0.3333, 0.4083], ["N", 0.3333, 0.6667, 0.4083], ["N", 0.3333, 0.1667, 0.4083], ["N", 0.5, 0.5, 0.4083], ["N", 0.6667, 0.8333, 0.4083], ["N", 0.5, 0.0, 0.4083], ["N", 0.6667, 0.3333, 0.4083], ["N", 0.8333, 0.6667, 0.4083], ["N", 0.8333, 0.1667, 0.4083], ["Ga", 0.0, 0.5, 0.3676], ["Ga", 0.1667, 0.8333, 0.3676], ["Ga", 0.0, 0.0, 0.3676], ["Ga", 0.1667, 0.3333, 0.3676], ["Ga", 0.3333, 0.6667, 0.3676], ["Ga", 0.3333, 0.1667, 0.3676], ["Ga", 0.5, 0.5, 0.3676], ["Ga", 0.6667, 0.8333, 0.3676], ["Ga", 0.5, 0.0, 0.3676], ["Ga", 0.6667, 0.3333, 0.3676], ["Ga", 0.8333, 0.6667, 0.3676], ["Ga", 0.8333, 0.1667, 0.3676], ["N", 0.1667, 0.6667, 0.3543], ["N", 0.3333, 1.0, 0.3543], ["N", 0.1667, 0.1667, 0.3543], ["N", 0.3333, 0.5, 0.3543], ["N", 0.5, 0.8333, 0.3543], ["N", 0.5, 0.3333, 0.3543], ["N", 0.6667, 0.6667, 0.3543], ["N", 0.8333, 1.0, 0.3543], ["N", 0.6667, 0.1667, 0.3543], ["N", 0.8333, 0.5, 0.3543], ["N", 0.0, 0.8333, 0.3543], ["N", 1.0, 0.3333, 0.3543], ["H", 0.3333, 1.0, 0.3331], ["H", 0.1667, 0.1667, 0.3331], ["H", 0.3333, 0.5, 0.3331], ["H", 0.5, 0.8333, 0.3331], ["H", 0.6667, 0.6667, 0.3331], ["H", 0.6667, 0.1667, 0.3331], ["H", 0.8333, 0.5, 0.3331], ["H", 0.0, 0.8333, 0.3331], ["H", 1.0, 0.3333, 0.3331], ["Ga", 0.0031, 0.507, 0.9999], ["Ga", 0.1697, 0.8361, 0.9999], ["Ga", 0.9975, 0.9995, 0.9992], ["Ga", 0.171, 0.3372, 0.0003], ["Ga", 0.3356, 0.6682, 0.0007], ["Ga", 0.3326, 0.1658, 0.0005], ["Ga", 0.5033, 0.5008, 0.001], ["Ga", 0.6664, 0.8359, 0.0018], ["Ga", 0.4992, 0.0, 0.9991], ["Ga", 0.671, 0.336, 0.9984], ["Ga", 0.8355, 0.6688, 0.0008], ["Ga", 0.8393, 0.1753, 0.9999], ["N", 0.1701, 0.6702, 0.0136], ["N", 0.3345, 0.002, 0.0133], ["N", 0.1649, 0.1661, 0.0128], ["N", 0.3383, 0.5034, 0.0136], ["N", 0.5002, 0.8357, 0.0138], ["N", 0.5022, 0.332, 0.013], ["N", 0.6684, 0.6681, 0.0138], ["N", 0.8346, 0.0061, 0.0132], ["N", 0.6672, 0.1677, 0.012], ["N", 0.8341, 0.5017, 0.0137], ["N", 0.0027, 0.8359, 0.0132], ["N", 0.0073, 0.3416, 0.0134], ["Ga", 0.1668, 0.667, 0.054], ["Ga", 0.3335, 0.0001, 0.0539], ["Ga", 0.1661, 0.1662, 0.0537], ["Ga", 0.334, 0.5007, 0.0541], ["Ga", 0.4997, 0.8339, 0.0541], ["Ga", 0.5008, 0.3329, 0.0538], ["Ga", 0.667, 0.6665, 0.0543], ["Ga", 0.834, 0.0014, 0.0539], ["Ga", 0.6664, 0.1668, 0.0533], ["Ga", 0.8332, 0.4999, 0.0539], ["Ga", 0.0007, 0.8339, 0.0538], ["Ga", 0.0013, 0.3349, 0.0539], ["N", 0.0, 0.5, 0.0673], ["N", 0.1667, 0.8333, 0.0673], ["N", 0.0, 0.0, 0.0673], ["N", 0.1667, 0.3333, 0.0673], ["N", 0.3333, 0.6667, 0.0673], ["N", 0.3333, 0.1667, 0.0673], ["N", 0.5, 0.5, 0.0673], ["N", 0.6667, 0.8333, 0.0673], ["N", 0.5, 0.0, 0.0673], ["N", 0.6667, 0.3333, 0.0673], ["N", 0.8333, 0.6667, 0.0673], ["N", 0.8333, 0.1667, 0.0673], ["Ga", 0.0, 0.5, 0.1081], ["Ga", 0.1667, 0.8333, 0.1081], ["Ga", 0.0, 0.0, 0.1081], ["Ga", 0.1667, 0.3333, 0.1081], ["Ga", 0.3333, 0.6667, 0.1081], ["Ga", 0.3333, 0.1667, 0.1081], ["Ga", 0.5, 0.5, 0.1081], ["Ga", 0.6667, 0.8333, 0.1081], ["Ga", 0.5, 0.0, 0.1081], ["Ga", 0.6667, 0.3333, 0.1081], ["Ga", 0.8333, 0.6667, 0.1081], ["Ga", 0.8333, 0.1667, 0.1081], ["N", 0.1667, 0.6667, 0.1214], ["N", 0.3333, 1.0, 0.1214], ["N", 0.1667, 0.1667, 0.1214], ["N", 0.3333, 0.5, 0.1214], ["N", 0.5, 0.8333, 0.1214], ["N", 0.5, 0.3333, 0.1214], ["N", 0.6667, 0.6667, 0.1214], ["N", 0.8333, 1.0, 0.1214], ["N", 0.6667, 0.1667, 0.1214], ["N", 0.8333, 0.5, 0.1214], ["N", 0.0, 0.8333, 0.1214], ["N", 1.0, 0.3333, 0.1214], ["Ga", 0.1667, 0.6667, 0.1621], ["Ga", 0.3333, 1.0, 0.1621], ["Ga", 0.1667, 0.1667, 0.1621], ["Ga", 0.3333, 0.5, 0.1621], ["Ga", 0.5, 0.8333, 0.1621], ["Ga", 0.5, 0.3333, 0.1621], ["Ga", 0.6667, 0.6667, 0.1621], ["Ga", 0.8333, 1.0, 0.1621], ["Ga", 0.6667, 0.1667, 0.1621], ["Ga", 0.8333, 0.5, 0.1621], ["Ga", 0.0, 0.8333, 0.1621], ["Ga", 1.0, 0.3333, 0.1621], ["N", 0.0, 0.5, 0.1754], ["N", 0.1667, 0.8333, 0.1754], ["N", 0.0, 0.0, 0.1754], ["N", 0.1667, 0.3333, 0.1754], ["N", 0.3333, 0.6667, 0.1754], ["N", 0.3333, 0.1667, 0.1754], ["N", 0.5, 0.5, 0.1754], ["N", 0.6667, 0.8333, 0.1754], ["N", 0.5, 0.0, 0.1754], ["N", 0.6667, 0.3333, 0.1754], ["N", 0.8333, 0.6667, 0.1754], ["N", 0.8333, 0.1667, 0.1754], ["Ga", 0.0, 0.5, 0.2161], ["Ga", 0.1667, 0.8333, 0.2161], ["Ga", 0.0, 0.0, 0.2161], ["Ga", 0.1667, 0.3333, 0.2161], ["Ga", 0.3333, 0.6667, 0.2161], ["Ga", 0.3333, 0.1667, 0.2161], ["Ga", 0.5, 0.5, 0.2161], ["Ga", 0.6667, 0.8333, 0.2161], ["Ga", 0.5, 0.0, 0.2161], ["Ga", 0.6667, 0.3333, 0.2161], ["Ga", 0.8333, 0.6667, 0.2161], ["Ga", 0.8333, 0.1667, 0.2161], ["N", 0.1667, 0.6667, 0.2294], ["N", 0.3333, 1.0, 0.2294], ["N", 0.1667, 0.1667, 0.2294], ["N", 0.3333, 0.5, 0.2294], ["N", 0.5, 0.8333, 0.2294], ["N", 0.5, 0.3333, 0.2294], ["N", 0.6667, 0.6667, 0.2294], ["N", 0.8333, 1.0, 0.2294], ["N", 0.6667, 0.1667, 0.2294], ["N", 0.8333, 0.5, 0.2294], ["N", 0.0, 0.8333, 0.2294], ["N", 1.0, 0.3333, 0.2294], ["H", 0.3333, 1.0, 0.2507], ["H", 0.1667, 0.1667, 0.2507], ["H", 0.3333, 0.5, 0.2507], ["H", 0.5, 0.8333, 0.2507], ["H", 0.6667, 0.6667, 0.2507], ["H", 0.6667, 0.1667, 0.2507], ["H", 0.8333, 0.5, 0.2507], ["H", 0.0, 0.8333, 0.2507], ["H", 1.0, 0.3333, 0.2507], ["Nb", 0.8032, 0.8453, 0.9401], ["O", 0.9559, 0.8233, 0.912], ["O", 0.9947, 0.5346, 0.9621], ["O", 0.8612, 0.691, 0.6227], ["Nb", 0.6551, 0.0767, 0.8281], ["Nb", 0.4069, 0.2819, 0.6991], ["N", 0.877, 0.4823, 0.7297], ["O", 0.9585, 0.9705, 0.9617], ["Nb", 0.7506, 0.8136, 0.7054], ["N", 0.1685, 0.3342, 0.6222], ["O", 0.4664, 0.9719, 0.9614], ["N", 0.3469, 0.6665, 0.7779], ["O", 0.3444, 0.8248, 0.6606], ["O", 0.351, 0.384, 0.6736], ["Hf", 0.4916, 0.7741, 0.8695], ["O", 0.1761, 0.7254, 0.7449], ["O", 0.6044, 0.4342, 0.6922], ["O", 0.0448, 0.3033, 0.7215], ["O", 0.3245, 0.1246, 0.621], ["Nb", 0.3493, 0.816, 0.9399], ["O", 0.8372, 0.5139, 0.9189], ["O", 0.8359, 0.6783, 0.9619], ["N", 0.0044, 0.1445, 0.6723], ["N", 0.516, 0.9451, 0.7502], ["O", 0.7405, 0.5203, 0.8389], ["N", 0.6651, 0.8208, 0.7763], ["N", 0.5249, 0.869, 0.8268], ["Hf", 0.1589, 0.6498, 0.6458], ["O", 0.6715, 0.8761, 0.6778], ["Hf", 0.933, 0.6434, 0.8256], ["Nb", 0.1287, 0.5742, 0.8817], ["O", 0.6671, 0.4697, 0.7656], ["O", 0.6839, 0.6573, 0.9207], ["O", 0.798, 0.2151, 0.9097], ["N", 0.8662, 0.3241, 0.6707], ["N", 0.8901, 0.7306, 0.7879], ["Nb", 0.7061, 0.0079, 0.7576], ["O", 0.8313, 0.2062, 0.8487], ["O", 0.4346, 0.6094, 0.8414], ["O", 0.5072, 0.4717, 0.9625], ["O", 0.0169, 0.5035, 0.6215], ["O", 0.1696, 0.7168, 0.9137], ["O", 0.6642, 0.8256, 0.9639], ["Nb", 0.005, 0.279, 0.648], ["Hf", 0.0088, 0.7019, 0.9369], ["O", 0.4129, 0.4183, 0.726], ["O", 0.0402, 0.4428, 0.9143], ["Hf", 0.9835, 0.6459, 0.7599], ["O", 0.7374, 0.1395, 0.7284], ["O", 0.6883, 0.7373, 0.8626], ["O", 0.4369, 0.3817, 0.8549], ["O", 0.6023, 0.054, 0.6741], ["O", 0.0153, 0.5848, 0.7961], ["O", 0.1567, 0.4249, 0.8659], ["Nb", 0.3396, 0.002, 0.6446], ["O", 0.7837, 0.9369, 0.9099], ["Nb", 0.3375, 0.317, 0.9423], ["Nb", 0.6636, 0.4926, 0.9347], ["Nb", 0.9843, 0.8416, 0.6438], ["N", 0.5772, 0.5835, 0.8033], ["Nb", 0.7103, 0.2125, 0.6461], ["O", 0.5527, 0.1512, 0.8291], ["O", 0.1532, 0.932, 0.6724], ["O", 0.2135, 0.1555, 0.7124], ["O", 0.216, 0.3495, 0.9629], ["O", 0.4398, 0.6478, 0.6666], ["O", 0.3189, 0.6393, 0.6214], ["O", 0.4175, 0.1403, 0.6762], ["N", 0.9524, 0.0453, 0.8693], ["Nb", 0.8882, 0.86, 0.876], ["Nb", 0.5905, 0.5527, 0.841], ["O", 0.5085, 0.3629, 0.9163], ["Nb", 0.3937, 0.5568, 0.7045], ["Hf", 0.008, 0.4515, 0.7016], ["Nb", 0.5353, 0.8599, 0.6516], ["O", 0.9786, 0.8127, 0.8494], ["O", 0.6664, 0.3199, 0.623], ["Nb", 0.336, 0.4789, 0.64], ["O", 0.3232, 0.1683, 0.9613], ["N", 0.8543, 0.9742, 0.727], ["Nb", 0.7162, 0.6739, 0.773], ["O", 0.997, 0.5736, 0.8601], ["O", 0.5314, 0.2405, 0.7268], ["O", 0.7414, 0.1082, 0.7907], ["N", 0.1562, 0.8284, 0.6257], ["O", 0.4145, 0.5751, 0.8952], ["N", 0.5048, 0.0083, 0.6255], ["N", 0.5282, 0.719, 0.7206], ["Nb", 0.8251, 0.1102, 0.881], ["O", 0.8742, 0.2382, 0.9636], ["O", 0.7333, 0.6554, 0.7303], ["Nb", 0.8786, 0.3606, 0.9367], ["Nb", 0.3636, 0.7496, 0.7443], ["O", 0.1726, 0.8279, 0.9613], ["Nb", 0.4973, 0.7216, 0.8031], ["Nb", 0.0315, 0.1395, 0.7101], ["O", 0.2431, 0.2823, 0.9068], ["Nb", 0.6906, 0.4486, 0.7282], ["O", 0.9954, 0.9819, 0.6221], ["O", 0.3441, 0.9085, 0.7119], ["O", 0.2449, 0.5728, 0.718], ["O", 0.4563, 0.8292, 0.9101], ["O", 0.7009, 0.3615, 0.9601], ["O", 0.3348, 0.675, 0.962], ["Hf", 0.5431, 0.073, 0.7139], ["O", 0.4787, 0.4913, 0.6195], ["O", 0.6243, 0.8314, 0.622], ["N", 0.8325, 0.1755, 0.6243], ["O", 0.2899, 0.716, 0.866], ["Nb", 0.3124, 0.4133, 0.8772], ["N", 0.0709, 0.6513, 0.6846], ["O", 0.6417, 0.9868, 0.8701], ["Nb", 0.1461, 0.8222, 0.7049], ["O", 0.872, 0.8055, 0.6779], ["O", 0.1489, 0.4656, 0.6665], ["O", 0.0185, 0.811, 0.7304]]}, "definitions": "The barrier for holes is the channel's valence edge less the insulator's, and that for electrons is the insulator's conduction edge less the channel's. By our own rule, the glass's valence edge passes over one filled level for every 20 anions, which in oxides usually puts it 0.2 to 0.7 eV under the highest, and with nitrogen can put it further. Its conduction edge passes over up to as many empty levels that are spread over fewer than ten atoms.", "run_times": ["r²SCAN and HSE06 on the channel's crystal (4 atoms): 11 s on 16 vCPUs (Intel Xeon).", "melt, quench and vibrations of the glass with PET-MAD, 6 runs (99 atoms): 1,753 to 5,155 s each on 4 vCPUs (AMD EPYC).", "r²SCAN relaxation of the glass in the DFT code, 6 runs (99 atoms): 224 to 761 s each on 16 vCPUs (AMD EPYC).", "levels of the glass in the DFT code, once with HSE06 and twice with dielectric-dependent PBE0, 6 runs (99 atoms): 267 to 643 s each on 16 vCPUs (AMD EPYC, Intel Xeon).", "melt and quench of the insulator on the channel with PET-MAD, 10 runs (284 atoms): 908 to 1,603 s each on 16 vCPUs (AMD EPYC).", "r²SCAN relaxation of the stack in the DFT code, 10 runs (374 atoms): 528 to 2,348 s each on 16 vCPUs (Intel Xeon)."]}